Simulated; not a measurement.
{"formula": "CaRhPN", "space_group": "P4/nmm", "property": "electric field gradients and quadrupole couplings", "method": {"name": "r²SCAN", "program": "dft", "known_error": "In our tests on 74 crystals, 83 quadrupole couplings of various elements lay typically 10% from the measured ones, and within 25% four times in five, though small ones can be far off."}, "notes": ["The gradients are for atoms at rest. Vzz is the tensor's principal value of largest size. A coupling is the size of eQVzz/h, for the isotope's tabulated quadrupole moment Q (Stone, IAEA, INDC(NDS)-0833, 2021)."], "caution": "Some of these results are doubtful; see the notes after them.", "structure": {"origin_choice": 2, "cell": {"a": 3.84, "c": 8.089}, "sites": [["Ca", "2c", 0.25, 0.25, 0.3495], ["Rh", "2a", 0.75, 0.25, 0], ["P", "2c", 0.25, 0.25, 0.8377], ["N", "2c", 0.25, 0.25, 0.6375]], "relaxed_in": "r²SCAN", "starting_structure": "a guess, made by putting other elements into another crystal's structure, and relaxing or resizing it with learned potentials"}, "values": {"sites": {"Ca": {"Vzz_1e21_V_per_m2": -2.57, "asymmetry": 0.0, "isotope": "43Ca", "quadrupole_coupling_size_MHz": 2.54, "highest_NQR_line_MHz": 0.544}, "Rh": {"Vzz_1e21_V_per_m2": 0.61, "asymmetry": 0.0}, "P": {"Vzz_1e21_V_per_m2": -2.94, "asymmetry": 0.0}, "N": {"Vzz_1e21_V_per_m2": 0.47, "asymmetry": 0.0, "Vzz_axis": "along c (towards a neighbouring P)", "isotope": "14N", "quadrupole_coupling_size_MHz": 0.231, "highest_NQR_line_MHz": 0.173}}}, "ground_state": {"method": "r²SCAN", "program": "dft", "energy_above_hull_meV_per_atom": 0, "magnetic_order": "none"}, "notes_on_the_results": {"notes": ["By Löwdin's projections, N's p orbital along the axis of Vzz holds 1.37 electrons, and the two across it 1.49 each on average. These counts move charge from anions to cations, so they compare only between sites with like neighbours, and to about 0.03 electron. In our tests an imbalance of under 0.2 electron followed the gradient poorly.", "At Ca, Rh and P, a coarser mesh of k-points may change the gradient by up to a quarter, or by 0.04 × 10²¹ V/m² where it is small."]}, "run_times": {"this_property": ["r²SCAN single point with electric field gradients (8 atoms, 3,150 k-points): 10 s on 16 vCPUs (AMD EPYC).", "r²SCAN single point with electric field gradients (8 atoms, 1,568 k-points): 21 s on 4 vCPUs (AMD EPYC).", "r²SCAN single point (8 atoms, 726 k-points): 12 s on 4 vCPUs (AMD EPYC).", "Together these used 4.9 vCPU-minutes."]}}